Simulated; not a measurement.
{"formula": "CuMg2F6", "space_group": "Cmce", "property": "relaxed structure and formation energy", "method": {"name": "r²SCAN", "program": "dft", "known_error": "On oxides and halides in our tests, it missed measured formation enthalpies by 0.07 eV per atom and volumes by 1% on average. Its competing phases and elements may have used any of our builds. Put on one zero, their energies agreed within 0.13 meV per atom in nine of ten, but about one magnetic run in fifty ended in another state."}, "notes": ["A learned potential took the relaxation's first steps, and DFT finished it. No distortion of lower symmetry was looked for, except any that an order of spins or orbitals brings, so the crystal may be unstable against one.", "The hull is built from a list of measured and predicted phases of these elements, in the same method. Most of those were relaxed by a learned potential and then loosely by DFT, which in a few left the potential's cell as it was.", "In our tests the cohesive energies of 22 transition metals missed by 0.4 eV per atom on average, and a compound carries its elements' errors in proportion.", "A label such as F1 counts that element's sites, in the structure's order.", "The formation energy is relative to fcc Cu, hcp Mg and F₂ molecules.", "r²SCAN can choose the wrong magnetic order, or give one to a crystal that really has none."], "caution": "Some of these results are doubtful; see the notes after them.", "structure": {"cell": {"a": 14.856, "b": 5.274, "c": 4.889}, "sites": [["Cu", "4a", 0, 0, 0], ["Mg", "8d", 0.3332, 0, 0], ["F", "8e", 0.25, 0.1637, 0.25], ["F", "16g", 0.0889, 0.16, 0.7806]], "relaxed_in": "r²SCAN", "before_relaxation": {"source": "a guess, made by putting other elements into another crystal's structure, and relaxing or resizing it with learned potentials", "space_group": "Cmce", "cell": {"a": 14.745, "b": 5.283, "c": 4.909}, "sites": [["Cu", "4a", 0, 0, 0], ["Mg", "8d", 0.3337, 0, 0], ["F", "8e", 0.25, 0.1674, 0.25], ["F", "16g", 0.089, 0.1623, 0.7831]]}}, "values": {"formation_energy_eV_per_atom": -3.082, "energy_above_hull_meV_per_atom": 86, "cohesive_energy_eV_per_atom": 4.48, "band_gap_eV": 2.14, "gap_is_direct": false, "least_direct_gap_eV": 2.15, "density_g_per_cm3": 3.92, "volume_Å3_per_atom": 10.64, "magnetic_order": "ferromagnetic", "kind_of_order_is_decided_in_this_method": false, "net_moment_μB_per_formula_unit": 1.0, "dimensions_of_bonding": 3, "is_polar": false, "nearest_neighbours_Å": {"Cu–F": 1.9, "Mg–F": 1.94}, "neighbours": {"Cu": "8 F (4 at 1.90 and 4 at 2.62 Å) [CuF₄ square]", "Mg": "8 F (4 at 1.94 to 1.98 and 4 at 2.39 to 2.48 Å)", "F1": "4 Mg (2 at 1.94 and 2 at 2.48 Å, the nearest two 127° apart)", "F2": "2 Cu at 1.90 and 2.62 Å and 2 Mg at 1.98 and 2.39 Å"}, "shortest_distances_of_other_pairs_Å": {"Mg–Mg": 3.48, "Cu–Mg": 3.48, "Cu–Cu": 3.6}, "lowest_mixture_of_other_formulas": [{"formula": "MgF2", "space_group": "P4_2/mnm", "share_of_atoms": 0.667, "formation_energy_eV_per_atom": -3.835, "structure_is_from": "the Materials Project"}, {"formula": "CuF2", "space_group": "P2_1/c", "share_of_atoms": 0.333, "formation_energy_eV_per_atom": -1.833, "structure_is_from": "the Materials Project"}], "energy_above_that_mixture_meV_per_atom": 86}, "notes_on_the_results": {"notes": ["The lowest orders that were compared lie within 1 meV per magnetic atom of each other, so in this method the crystal would order only below about 10 K, if at all, unless other pairs of spins couple more strongly.", "Through its 8 F, Cu shares edges with 4 Cu and 8 Mg. Through its 8 F, Mg shares edges with 4 Cu and 8 Mg.", "The strongest bonds, judged by their lengths, form a three-dimensional network, which would be layers without the Mg–F bonds of 2.39 Å or more.", "Another structure of this formula, one from Alexandria in space group P4_2/mnm, lies 60 meV per atom below the crystal. That structure has a formation energy of −3.142 eV per atom and 10.9 Å³ per atom, and is listed with 18 atoms in its primitive cell. On its own mesh of k-points, that structure's gap is 1.0 eV in r²SCAN (a full calculation may find another magnetic order, and a gap that differs by about 1 eV).", "The relaxed crystal is itself among the listed phases, one built by analogy with a form of Sr₂CuF₆.", "The magnetic order is undecided, since the lowest states are too close to rank with confidence.", "The gap depends on the order: in r²SCAN and on the same k-points, another state, with opposed spins and no net moment, has a gap that is 0.05 eV wider.", "The band gap is indirect, from the zone-boundary point k = (1, 0, 0) to the zone-boundary point k = (1, 0, 0.5). Both edges of the gap belong to the minority spin. The least direct gap within one spin lies at Γ. Here k is in the reciprocal axes of the conventional cell.", "Without a U, the gap in r²SCAN of a compound with moments on an open d shell can be several times too narrow."]}, "run_times": {"relaxation_and_ground_state": ["The learned potential PET-MAD, first guess at the structure, which DFT may not use (18 atoms): 13 s on 4 vCPUs (AMD EPYC).", "r²SCAN single point, 8 runs (18 atoms): from 9 s (75 k-points, light settings) to 15 s (75 k-points, spin-polarised, light settings) on 4 vCPUs (AMD EPYC), summing to 1.7 min.", "r²SCAN single point, 7 runs (spin-polarised): from 7 s (36 atoms, 32 k-points, light settings) to 19 s (36 atoms, 36 k-points, light settings) on 16 vCPUs (AMD EPYC), summing to 84 s.", "r²SCAN relaxation (18 atoms, 75 k-points, spin-polarised, 6 steps): 11 s on 16 vCPUs (AMD EPYC).", "r²SCAN single point with band energies, 2 runs (18 atoms, 192 k-points, spin-polarised): 12 s (bands at 42 k-points) and 17 s (bands at 83 k-points) on 16 vCPUs (AMD EPYC).", "Together these used 41 vCPU-minutes."]}}